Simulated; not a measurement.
{"formula": "Au", "space_group": "Fm-3m", "property": "the elastic constants, and the bulk, shear and Young's moduli", "method": {"name": "small strains, starting from the crystal as relaxed in r²SCAN", "program": "our DFT code", "run_in": "r²SCAN", "as_run": ["Our DFT code strained the relaxed crystal, in r²SCAN."], "in_general": "The cell is strained slightly along each independent direction, its atoms are relaxed, and the elastic constants are read from the stresses, in the ground state's own method and magnetic order. The moduli are Hill's means for a dense polycrystal at 0 K. They say how a perfect crystal gives at first, and nothing of when it yields or breaks. Our DFT code, VASP or ABINIT gives the forces and stresses, and our own scripts fit the constants to them. Outside our DFT code they also relax the atoms, and they correct VASP's stress for its cutoff."}, "notes": ["Our DFT code strained the relaxed crystal, in r²SCAN."], "structure": {"cell": {"a": 4.124}, "sites": [["Au", "4a", 0, 0, 0]], "relaxed_in": "r²SCAN", "starting_structure": "a measured one from the Crystallography Open Database"}, "values": {"bulk_modulus_in_GPa": 154, "shear_modulus_in_GPa": 19, "Young's_modulus_in_GPa": 53}, "notes_on_the_results": {"notes": ["Elastic constants in GPa (atoms relaxed under strains of about 2%): C₁₁ = 169, C₁₂ = 147, C₄₄ = 26.3.", "A polycrystal, by Hill's mean: bulk modulus 154 GPa, shear modulus 18.5 GPa, Young's modulus 53.5 GPa, Poisson's ratio 0.44."]}, "run_times": {"this_calculation": ["Our DFT code, r²SCAN relaxation in a fixed cell for the elastic constants, 2 runs (1 atom, 28×28×28 k-mesh, 1 step): 7 to 18 s each on 16 vCPUs (Intel Xeon)."]}}